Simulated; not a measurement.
{"formula": "C4H7InO5", "space_group": "Cmcm", "property": "orbital make-up of the electronic states", "method": {"name": "r²SCAN+rVV10, with Löwdin's projections of the states", "program": "our DFT code", "known_error": "In our tests on 61 crystals, our DFT code and VASP agreed within 0.05 eV on a centre and 1 point on a share nine times in ten, but another choice of orbitals often changes a share by 10 to 60% of itself, and typically moves a centre by 0.1 eV, or by 0.3 for an early metal's d and 0.7 for a metal's p."}, "notes": ["Our DFT code projects the states on free atoms' orbitals, made orthogonal by Löwdin's method, and our own script averages over energy, so counts and shares are approximate.", "A shell's centre is the mean energy of the middle 80% of its filled states, over all its element's atoms, and its marks are the means around their 10% and 90% points. Its count includes its share of the bonds, so a formally empty shell has one too.", "What a shell has below the lowest energy that is counted, as in the 2s bands of N, O and F, is left out, so its count can be short.", "Energies are from the valence-band top, and states are counted down to −12 eV, or −17 for In 5s. A shell may have gaps between its marks, so its centre is a mean and needn't be a level. Weight in a distant band can pull a mark far out, and the centre too.", "The shares of the highest filled and the lowest empty state are means over any states that are degenerate with them. Those within 0.3 eV can differ, since a flatter band nearby can outweigh that state.", "The rest of the states lies in shells that aren't named, such as most elements' outer s, or in no orbital, as between the atoms.", "These states are calculated without spin–orbit coupling, which would split In 5p.", "The remaining notes are on the crystal's structure and ground state.", "The gap in r²SCAN+rVV10 is typically 20 to 30% too narrow, by our tests."], "values": {"filled_shells": {"In 5s": {"electrons_per_atom": 0.5, "centre_eV": -6.12, "lower_mark_eV": -8.3, "upper_mark_eV": -1.9}, "In 5p": {"electrons_per_atom": 0.8, "centre_eV": -4.74, "lower_mark_eV": -7.8, "upper_mark_eV": -1.2}, "H 1s": {"electrons_per_atom": 0.6, "centre_eV": -3.97, "lower_mark_eV": -6.8, "upper_mark_eV": -2.3}, "C 2p": {"electrons_per_atom": 2.5, "centre_eV": -4.22, "lower_mark_eV": -6.1, "upper_mark_eV": -1.9}, "O 2p": {"electrons_per_atom": 4.7, "centre_eV": -2.7, "lower_mark_eV": -6.7, "upper_mark_eV": -0.4}}, "shares_within_0.3_eV_of_the_valence_band_top_percent": {"O 2p": 86, "C 2p": 9, "H 1s": 2, "the rest": 3}, "shares_within_0.3_eV_of_the_conduction_band_bottom_percent": {"In 5s": 29, "H 1s": 23, "O 2p": 10, "C 2p": 5, "In 5p": 3, "the rest": 30}, "shares_of_the_highest_filled_state_percent": {"O 2p": 74, "C 2p": 19, "H 1s": 1, "the rest": 5}, "shares_of_the_lowest_empty_state_percent": {"In 5s": 31, "H 1s": 26, "O 2p": 8, "C 2p": 2, "the rest": 33}}, "structure": {"cell": {"a": 14.525, "b": 6.527, "c": 7.29}, "sites": [["In", "4a", 0, 0, 0], ["H", "4c", 0, 0.3067, 0.25], ["H", "8g", 0.1811, 0.4272, 0.25], ["H", "16h", 0.2542, 0.4045, 0.6272], ["C", "8g", 0.1355, 0.7337, 0.25], ["C", "8g", 0.2122, 0.5799, 0.25], ["O", "4c", 0, 0.1596, 0.25], ["O", "16h", 0.1056, 0.2088, 0.5955]], "relaxed_in": "r²SCAN+rVV10", "starting_structure": "a measured one from the Crystallography Open Database"}, "ground_state": {"method": "r²SCAN+rVV10", "program": "our DFT code", "energy_above_hull_meV_per_atom": 113, "magnetic_order": "none"}, "run_times": {"this_property": ["Our DFT code, r²SCAN+rVV10 single point with density of states (34 atoms, 100 k-points, 800-point k-mesh for the density of states): 39 s on 16 vCPUs (AMD EPYC)."]}}